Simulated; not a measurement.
{"formula": "Au12In5Si2", "space_group": "C2/m", "property": "orbital make-up of the electronic states", "method": {"name": "r²SCAN, with Löwdin's projections of the states", "program": "our DFT code", "known_error": "In our tests on 61 crystals, our DFT code and VASP agreed within 0.05 eV on a centre and 1 point on a share nine times in ten, but another choice of orbitals often changes a share by 10 to 60% of itself, and typically moves a centre by 0.1 eV, or by 0.3 for an early metal's d and 0.7 for a metal's p."}, "notes": ["Our DFT code projects the states on free atoms' orbitals, made orthogonal by Löwdin's method, and our own script averages over energy, so counts and shares are approximate.", "A shell's centre is the mean energy of the middle 80% of its filled states, over all its element's atoms, and its marks are the means around their 10% and 90% points. Its count includes its share of the bonds, so a formally empty shell has one too.", "Energies are from the Fermi level, and states are counted down to −12 eV, or −17 for In 5s, In 5p and Si 3p. A shell may have gaps between its marks, so its centre is a mean and needn't be a level. Weight in a distant band can pull a mark far out, and the centre too.", "Densities of states are of both spins, and are converged to about 5%, except beside narrow peaks and in dips. Those at the Fermi level are averaged over about 0.1 eV, so beside a steep edge they take in its tail.", "The rest of the states lies in shells that aren't named, such as most elements' outer s, or in no orbital, as between the atoms. Most metals' empty p shells aren't projected on, so their neighbours' counts and shares take in part of that weight.", "These states are calculated without spin–orbit coupling, which would split Au 5d and In 5p."], "values": {"filled_shells": {"Au 5d": {"electrons_per_atom": 9.6, "centre_eV": -4.93, "lower_mark_eV": -6.6, "upper_mark_eV": -3.3}, "In 5s": {"electrons_per_atom": 1.4, "centre_eV": -5.55, "lower_mark_eV": -8.6, "upper_mark_eV": -1.0}, "In 5p": {"electrons_per_atom": 2.1, "centre_eV": -3.95, "lower_mark_eV": -7.7, "upper_mark_eV": -0.6}, "Si 3p": {"electrons_per_atom": 3.0, "centre_eV": -4.73, "lower_mark_eV": -7.9, "upper_mark_eV": -0.8}}, "states_at_the_fermi_level_per_eV_per_atom": 0.23, "mean_states_per_eV_per_atom_in_ranges_from_the_fermi_level": {"−1.5 to 0 eV": 0.33, "−0.3 to 0 eV": 0.28, "0 to 0.3 eV": 0.2, "0 to 1.5 eV": 0.3}, "shares_at_the_fermi_level_percent": {"In 5p": 31, "Au 5d": 18, "Si 3p": 14, "In 5s": 10, "the rest": 28}, "states_at_the_fermi_level_per_eV_per_atom_of_its_element": {"Au 5d": 0.064, "In 5s": 0.084, "In 5p": 0.27, "Si 3p": 0.3}}, "structure": {"cell": {"a": 12.343, "b": 8.869, "c": 7.066, "beta": 106.77}, "sites": [["Au", "4i", 0.1223, 0, 0.5736], ["Au", "4i", 0.4924, 0, 0.6994], ["Au", "8j", 0.1218, 0.2272, 0.2623], ["Au", "8j", 0.1501, 0.2427, 0.8419], ["In", "2a", 0, 0, 0], ["In", "4i", 0.2847, 0, 0.3634], ["In", "4i", 0.3247, 0, 0.9053], ["Si", "4h", 0, 0.2397, 0.5]], "relaxed_in": "r²SCAN", "starting_structure": "a calculated one from the Alexandria database"}, "ground_state": {"method": "r²SCAN", "program": "our DFT code", "energy_above_hull_meV_per_atom": 52, "magnetic_order": "none"}, "notes_on_the_results": {"notes": ["Within 1.5 eV of the Fermi level the density of states, per eV and atom and averaged over about 0.1 eV, is highest (0.39) at +1.30 eV. Within 1.5 eV of the Fermi level it is lowest (0.20) at +0.15 eV."]}, "run_times": {"this_property": ["Our DFT code, r²SCAN single point with density of states (19 atoms, 150 k-points, 10×10×10 k-mesh for the density of states): 3.9 min on 16 vCPUs (Intel Xeon)."]}}